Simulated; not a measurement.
{"formula": "BaCa5Te6", "space_group": "C2/m", "property": "point defect", "of": {"defect": "Mn on Ca's site", "site": ["Ca", "2d", 0, 0.5, 0.5]}, "method": {"name": "HSE06 supercell at one k-point, with the atoms held where r²SCAN+rVV10 left them after a search in PBEsol, and corrected for its size", "program": "VASP 6.6.1, with our DFT code for the band gap and the permittivities, and pydefect 0.10.1 for the correction", "known_error": "Twelve levels of V to Ni in five semiconductors, none an oxide or halide, lay 0.2 eV too near the valence band on average and up to 0.75."}, "notes": ["Charges from +3 to −1 were calculated, in a supercell of 48 atoms whose images lie 12.1 Å apart. There, at one mean-value k-point, away from Γ, VASP relaxed 30 defect structures with PBEsol, and then, with r²SCAN+rVV10, the best at each charge that the defect held. A relaxation stops, often at its first step in the second functional, once it is predicted to gain under 4 meV more in the first or 8 meV in the second, and that gain is counted. One that runs out of steps may have up to 50 meV left. The size correction (after Kumagai and Oba) uses a static permittivity of 11.7 to 12.0 by axis. Of three sites it is on the one that is lowest at a charge of +3, by 0.07 and 0.23 eV in PBEsol. Its other charges were started only there, and on another site its levels may differ.", "Where Mn has a partly filled d or f shell, its levels are less sure, since its structures and spins come from semilocal functionals, and a hybrid too can misplace such a shell.", "Only the nearest neighbours are listed, so longer bonds may be left out.", "The remaining notes are on the crystal's structure and ground state.", "The gap in r²SCAN+rVV10 is typically 20 to 30% too narrow, by our tests.", "With spin–orbit coupling a gap in r²SCAN+rVV10 is usually too narrow, so it needn't be nearer the real one than the gap without."], "structure": {"cell": {"a": 7.926, "b": 13.724, "c": 7.918, "beta": 109.57}, "sites": [["Ba", "2a", 0, 0, 0], ["Ca", "2d", 0, 0.5, 0.5], ["Ca", "4g", 0, 0.3323, 0], ["Ca", "4h", 0, 0.1632, 0.5], ["Te", "4i", 0.2622, 0, 0.7416], ["Te", "8j", 0.2391, 0.3257, 0.7414]], "relaxed_in": "r²SCAN+rVV10", "starting_structure": "a calculated one from the Alexandria database"}, "values": {"host_band_gap_eV": 2.26, "stable_charges": [0], "transition_levels": []}, "ground_state": {"method": "r²SCAN+rVV10", "program": "our DFT code", "energy_above_hull_meV_per_atom": 25, "magnetic_order": "none"}, "notes_on_the_results": {"notes": ["VASP then ran HSE06 on four of the defect's structures and on the perfect cell, with the atoms held. Those are the states that were stable in r²SCAN or might become so, with any other spin that lay lowest in PBEsol but that neither of the two could hold, and the hybrid hasn't tested any other charge. The valence-band top is the perfect cell's highest level, moved by r²SCAN's step from its k-point to the true top, and the gap of 2.3 eV is HSE06's by our DFT code. These values leave out spin–orbit coupling, which narrows the ground state's gap by 0.26 eV.", "The defect is neutral at every Fermi level, with no level found in the gap. No positive state was found to be stable in the gap (though the crossing (+1/0) lies only 0.16 eV inside the valence band). No negative state was found to be stable in the gap.", "Counting from the valence-band top, the study from r²SCAN+rVV10's energies, in the same gap, has (+1/0) at 0.07 eV.", "At a charge of 0, with five unpaired electrons and 98% of the atoms' spin on one Mn, it has 6 Te at 2.92 to 3.18 Å, where Ca had 6 Te at 3.10 to 3.25 Å.", "In HSE06 some of the charge is in a band at a charge of −1, so that state is left out."]}, "run_times": {"this_property": ["Our DFT code, r²SCAN single point, 2 runs (12 atoms): 14 s (3×3×3 k-mesh) and 36 s (96 k-points) on 4 vCPUs (AMD EPYC).", "Our DFT code, r²SCAN single point with band energies, 2 runs (12 atoms, 3×3×3 k-mesh): 14 s (bands at 52 k-points) and 16 s (bands at 80 k-points) on 16 vCPUs (AMD EPYC).", "Our DFT code, r²SCAN single point with band energies (12 atoms, 3×3×3 k-mesh, bands at 26 k-points): 26 s on 4 vCPUs (AMD EPYC).", "Our DFT code, HSE06 single point with band energies, 2 runs (12 atoms, 3×3×3 k-mesh): 2.3 min (bands at 1 k-point) and 3.0 min (bands at 3 k-points) on 16 vCPUs (Intel Xeon).", "Our DFT code, r²SCAN single point with band energies (12 atoms, 60 k-points, bands at 4 k-points): 8 s on 4 vCPUs (AMD EPYC).", "Our DFT code, r²SCAN DFPT Γ-point phonons, permittivity and Born charges with their ground state (12 atoms, 36 k-points, further k-points of its own for the field's response): 2.3 min on 16 vCPUs (Intel Xeon).", "pydefect, finite-size charge corrections, 33 runs: 1 to 4 s each on 4 vCPUs (AMD EPYC), summing to 69 s.", "Its runs, timed or not, include those on the perfect crystal, and the semilocal search for the defect's structures."]}}